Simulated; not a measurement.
{"material": "amorphous Ag₁₁Te₈₉", "family": "infrared chalcogenide glasses", "design": {"base": "Te", "second": "Ag", "second_percent": 11, "third": null, "third_percent": 0, "fourth": null, "fourth_percent": 0}, "nominal_atomic_percent": {"Ag": 11.0, "Te": 89.0}, "method": "One cell of this glass, which learned potentials quenched from the melt and DFT then relaxed. One cell's values scatter about the glass's. The melts were cooled under a load, which was chosen to bring six trial glasses near their measured densities. So fast a quench leaves more disorder than a real glass has, and the composition may really crystallise or unmix. VASP then calculated the cells in r²SCAN+rVV10 at one k-point, without spin. A cell counts as relaxed if no force is over 0.15 eV/Å. A learned potential proposes how the ions follow a strain or a field, and directions in which it slides are pinned. That can leave one cell's modulus a fifth too high. The moduli are Voigt's averages, an upper bound. Neighbours are counted within 0.4 Å of the sum of their covalent radii but not across four-membered rings, and their means are over the atoms. The mean bond length averages each kind of bond's median. The formation energy is from the elements' crystals and molecules, whose runs had their own cutoff and k-meshes, with no correction. The electrons' responses are plain r²SCAN's. The spectrum is of independent electrons on a finer mesh, with the empty bands raised by HSE06's shift. Tauc's line is fitted where α is 100,000 to 400,000 per cm. The index is at 1550 nm, from that spectrum alone. The index leaves out the defects' absorption, below the Tauc gap or under 0.25 eV in r²SCAN. A nearly gapless cell's index can be a fifth from the others'.", "check_against_measurements": {"summary": "Against measurements on chalcogenide films and glasses, this method's mean error, and its root-mean-square error in a change, were: density 3% low and 4% (32 cases, and 1 with no value); Young's modulus 14% low and 20% (32 cases); index 7% high and 11% (18 cases); dielectric constant κ 4% high and 24% (8 cases, and 2 with no value); Tauc gap 22% low and 29% (27 cases). Over amorphous materials of all sorts, they were 1% high and 2% for 50 bond lengths, and 1% high and 13% for 53 coordination numbers. Between like materials the Tauc gap did no better than predicting no change. There were too few cases to judge dielectric constant κ. No formation energy or thermal conductivity was compared.", "properties": {"density": {"bar": "met", "least_change_taken_as_resolved": "10%"}, "Young's modulus": {"bar": "missed, with an error in a change of 20%, against a bar of 13% and 44% for predicting no change", "least_change_taken_as_resolved": "22%"}, "refractive index": {"bar": "missed, with an error in a change of 11%, against a bar of 3.5% and 22% for predicting no change", "least_change_taken_as_resolved": "13%"}, "mean bond length": {"bar": "missed, with an error in a change of 2.7% among films, against a bar of 2% and 22% for predicting no change", "least_change_taken_as_resolved": "4%"}, "mean coordination number": {"bar": "missed, with an error in a change of 13% (15% among films), against a bar of 10% and 69% for predicting no change", "least_change_taken_as_resolved": "17%"}}, "failed": {"Tauc gap, between like materials": "an error in a change of 29%, against a bar of 9% and 24% for predicting no change"}}, "atoms_in_the_cell": {"Ag": 10, "Te": 87}, "density_g_per_cm3": 6.213, "youngs_modulus_gpa": 23.608, "mean_coordination": 2.948, "mean_bond_length_angstrom": 2.882, "formation_energy_ev_per_atom": 0.098, "bulk_modulus_gpa": 23.186, "shear_modulus_gpa": 8.873, "failures": [], "structure_from_the_learned_potential": {"cubic_cell_side_angstrom": 14.569, "positions_angstrom": {"Ag": [[2.149, 2.277, 4.508], [11.491, 4.323, 1.949], [11.074, 0.174, 6.75], [11.722, 9.746, 6.406], [14.106, 7.295, 0.61], [5.629, 11.683, 13.087], [1.575, 10.573, 13.476], [8.603, 3.784, 7.295], [7.853, 3.725, 13.29], [3.042, 1.804, 0.765]], "Te": [[3.291, 6.006, 12.333], [6.01, 1.78, 13.343], [6.971, 0.38, 6.813], [13.309, 12.95, 4.065], [14.005, 13.77, 12.557], [3.17, 12.903, 13.379], [4.597, 3.946, 1.397], [0.381, 10.568, 3.061], [11.257, 1.304, 1.431], [3.795, 13.73, 1.515], [0.947, 13.472, 1.826], [11.303, 12.991, 13.0], [0.621, 1.741, 2.205], [12.82, 4.183, 4.405], [5.474, 9.345, 11.477], [6.729, 11.853, 8.807], [12.31, 5.848, 8.304], [5.722, 9.937, 1.066], [11.55, 5.287, 11.081], [7.078, 0.124, 1.136], [6.494, 7.749, 13.604], [8.755, 11.011, 1.586], [7.756, 6.489, 6.697], [6.259, 2.626, 8.396], [8.985, 1.504, 5.261], [12.525, 1.371, 4.461], [10.241, 5.411, 5.678], [5.424, 5.375, 10.012], [8.105, 6.899, 2.008], [2.371, 6.508, 0.437], [0.102, 11.369, 11.055], [12.879, 7.485, 4.933], [3.595, 10.932, 4.478], [1.889, 1.477, 12.849], [7.863, 0.345, 11.28], [12.007, 8.53, 8.948], [3.858, 13.92, 7.564], [14.357, 4.294, 1.105], [3.021, 4.732, 3.647], [6.277, 2.233, 3.008], [10.765, 12.227, 5.192], [0.464, 3.833, 9.721], [2.73, 8.204, 5.78], [14.216, 11.029, 6.685], [8.669, 8.203, 9.211], [2.273, 12.959, 9.834], [13.742, 10.203, 0.402], [5.541, 7.571, 3.202], [7.302, 9.343, 5.158], [1.943, 6.073, 9.145], [3.952, 3.554, 7.143], [0.614, 7.719, 3.335], [2.98, 9.211, 0.95], [0.223, 9.282, 8.789], [13.699, 7.021, 12.308], [10.797, 1.62, 13.214], [2.735, 8.658, 11.597], [4.67, 7.969, 7.768], [10.446, 4.369, 13.868], [13.11, 1.002, 10.379], [13.262, 13.499, 8.331], [2.191, 13.226, 5.464], [9.767, 3.19, 9.813], [8.823, 4.602, 3.293], [11.326, 11.984, 9.741], [4.041, 2.891, 11.527], [9.746, 8.625, 13.351], [8.183, 12.545, 13.86], [9.198, 13.698, 8.84], [6.211, 11.931, 4.669], [5.485, 5.294, 5.074], [0.024, 3.635, 12.947], [3.985, 10.522, 8.791], [1.309, 5.737, 6.403], [12.036, 13.107, 1.164], [11.21, 9.015, 3.317], [5.444, 13.531, 10.746], [7.627, 5.884, 11.549], [9.046, 10.242, 7.234], [8.705, 10.232, 11.24], [0.352, 1.442, 6.454], [11.319, 7.173, 1.222], [11.879, 2.553, 8.147], [8.846, 13.38, 3.328], [4.32, 0.527, 4.259], [12.309, 9.467, 12.462], [2.163, 1.781, 8.7]]}}, "structure_relaxed_by_dft": {"cubic_cell_side_angstrom": 14.82, "positions_angstrom": {"Ag": [[1.949, 2.273, 4.233], [11.677, 4.368, 1.944], [11.561, 0.106, 6.696], [12.056, 9.843, 6.459], [14.137, 7.468, 0.335], [5.687, 11.828, 13.561], [1.484, 10.267, 13.288], [8.543, 4.535, 8.159], [7.897, 3.75, 13.514], [3.08, 1.772, 0.699]], "Te": [[3.172, 6.123, 13.104], [5.961, 1.867, 13.564], [6.917, 0.66, 7.052], [14.536, 13.046, 3.881], [14.212, 13.944, 12.801], [3.01, 12.725, 13.64], [4.5, 4.012, 1.538], [1.045, 10.793, 2.523], [11.188, 1.385, 1.396], [4.353, 14.158, 1.596], [1.544, 13.295, 1.129], [11.52, 13.238, 13.378], [0.382, 1.667, 1.954], [12.919, 4.038, 4.438], [5.748, 9.465, 11.967], [6.725, 12.026, 9.234], [12.346, 6.079, 8.54], [6.242, 10.061, 1.292], [11.794, 5.276, 11.227], [7.225, 0.43, 1.215], [6.766, 7.852, 14.058], [8.832, 11.323, 1.634], [8.026, 6.742, 6.662], [6.31, 2.882, 8.645], [9.186, 1.481, 5.324], [12.952, 1.279, 4.285], [10.344, 5.193, 5.796], [5.164, 5.587, 10.451], [8.156, 7.066, 2.353], [1.98, 6.807, 0.783], [0.22, 11.501, 11.055], [13.015, 7.592, 4.912], [3.748, 11.099, 4.741], [1.917, 1.713, 13.009], [7.95, 0.48, 11.43], [11.75, 8.693, 9.056], [4.192, 14.077, 7.749], [14.548, 4.189, 1.03], [3.071, 4.753, 3.829], [6.295, 2.488, 3.169], [11.103, 12.577, 5.117], [0.449, 3.605, 9.829], [2.811, 8.398, 6.061], [14.461, 11.176, 6.81], [8.848, 8.597, 9.255], [2.437, 13.184, 9.99], [14.02, 10.329, 0.1], [5.618, 7.715, 3.505], [7.607, 10.001, 5.097], [1.741, 6.028, 9.443], [3.978, 3.604, 7.283], [0.741, 7.981, 3.843], [3.071, 9.366, 0.682], [0.24, 9.479, 8.951], [13.805, 7.1, 12.265], [10.871, 1.685, 13.431], [3.002, 8.577, 11.709], [4.993, 8.103, 8.025], [10.474, 4.392, 14.159], [13.328, 0.912, 10.547], [13.295, 13.507, 8.669], [2.169, 13.412, 5.595], [10.082, 3.003, 9.793], [8.953, 4.652, 3.338], [11.157, 12.226, 10.057], [4.119, 2.846, 11.517], [9.974, 8.726, 13.537], [8.182, 12.92, 14.243], [9.103, 14.001, 9.051], [6.29, 12.479, 4.784], [5.622, 5.481, 5.32], [14.766, 3.699, 12.988], [4.065, 10.511, 9.178], [1.306, 5.95, 6.688], [11.867, 13.404, 1.307], [11.548, 9.174, 3.194], [5.589, 13.7, 11.204], [7.527, 5.856, 11.779], [9.486, 10.995, 6.891], [8.81, 10.39, 11.495], [0.453, 1.229, 6.422], [11.543, 7.207, 1.201], [12.279, 2.401, 8.147], [8.944, 13.971, 3.764], [4.264, 0.545, 4.186], [12.46, 9.612, 12.537], [2.426, 1.535, 8.573]]}}, "run_times": ["melt and quench on the learned potential PET-MAD-S 1.6 (with VASP's single points, to correct its pressure), 6 runs (97 to 104 atoms): 3,930 to 8,994 s each on 4 vCPUs (AMD EPYC).", "r²SCAN+rVV10 relaxation in VASP, 6 runs (97 to 104 atoms): 913 to 2,766 s each on 16 vCPUs (AMD EPYC, Intel Xeon).", "a step, with no result, 4 runs: 108 to 148 s each on 16 vCPUs (AMD EPYC, Intel Xeon).", "r²SCAN+rVV10 elastic constants in VASP, 6 runs (97 to 104 atoms): 1,343 to 3,083 s each on 16 vCPUs (AMD EPYC, Intel Xeon).", "HSE06 levels in VASP, 4 runs (97 to 104 atoms): 203 to 461 s each on 16 vCPUs (AMD EPYC, Intel Xeon).", "r²SCAN optical spectrum in VASP, 4 runs (97 to 104 atoms): 929 to 1,121 s each on 16 vCPUs (AMD EPYC)."]}